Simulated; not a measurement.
{"formula": "Cs2LiAmI6", "space_group": "Fm-3m", "property": "band gap", "method": {"name": "HSE06, without phonons or spin–orbit coupling", "program": "our DFT code", "known_error": "We have no test on such magnets, and in our tests on four magnetic dioxides of actinides HSE06 missed the measured gap by 0.3 eV on average."}, "notes": ["The least direct gap is taken within one spin.", "With americium this gap may depend on the code: in our one test, of its diiodide, VASP's was 0.4 eV narrower than our DFT code's.", "HSE06 with spin–orbit coupling isn't set up here for magnets.", "Spin–orbit coupling, which is left out, splits a partly filled f shell, and may change this gap markedly.", "The remaining notes are on the crystal's structure and ground state.", "Nearly all the compounds of Am from which the hull is built are copies of like elements' compounds, so a missing competing phase is likelier than usual.", "A partly filled 5f shell has several states in r²SCAN, and a calculation can end in one that is up to 0.1 eV per atom above the lowest, with another gap and another ranking of the magnetic orders. In our tests against measurement, r²SCAN bound trivalent americium too weakly, by about 0.8 eV for each Am atom, and tetravalent by 0.4. So it can make americium divalent where it really isn't.", "The ground state's moments on americium are the spins alone, without the orbital moments that spin–orbit coupling brings. In trivalent americium, the usual kind, the orbital moment cancels the spin, so americium may really have no moment.", "r²SCAN puts the filled 5f levels of americium too high and the empty ones too low, so the real gap may be much wider than r²SCAN's, as it was by 1.5 to 2 eV in our tests of three dioxides.", "The ground state's two gaps alone don't show whether spin–orbit coupling has inverted the bands.", "r²SCAN+rVV10 can choose the wrong magnetic order, or give one to a crystal that really has none."], "caution": "The crystal's structure or ground state is in some doubt; see the notes after the results.", "structure": {"cell": {"a": 11.96}, "sites": [["Cs", "8c", 0.25, 0.25, 0.25], ["Li", "4a", 0, 0, 0], ["Am", "4b", 0.5, 0.5, 0.5], ["I", "24e", 0.2444, 0, 0]], "relaxed_in": "r²SCAN+rVV10", "starting_structure": "a guess, made by putting other elements into another crystal's structure, with its cell estimated from like compounds, by learned potentials and a fit to DFT's volumes"}, "values": {"band_gap_eV": 1.58, "gap_type": "indirect", "valence_top_at": "Γ", "conduction_bottom_at": "L", "least_direct_gap_eV": 1.64, "least_direct_gap_at": "L", "band_gap_with_spin_orbit_eV": null}, "ground_state": {"method": "r²SCAN+rVV10", "program": "our DFT code", "energy_above_hull_meV_per_atom": 9, "band_gap_eV": 0.13, "band_gap_with_spin_orbit_eV": 0.13, "magnetic_order": "ferromagnetic", "kind_of_order_is_decided_in_this_method": false}, "notes_on_the_results": {"notes": ["Both edges belong to the majority spin.", "The remaining notes are on the crystal's structure and ground state.", "The magnetic order is undecided, since the lowest states are too close to rank with confidence.", "A distortion to a lower symmetry strains the crystal by up to 1.4% and shifts atoms by up to 0.01 Å, which is averaged out in the structure that is given."]}, "run_times": {"this_property": ["Our DFT code, HSE06 single point with band energies, 2 runs (10 atoms, 16 k-points, bands at 2 k-points, spin-polarised): 79 s to 2.4 min each on 16 vCPUs (Intel Xeon).", "Our DFT code, PBEsol+U single point, 2 runs (10 atoms, 9 k-points, spin-polarised): 13 to 23 s each on 4 vCPUs (Intel Xeon).", "Our DFT code, PBEsol+U search for the lowest filling of the orbitals (10 atoms, 9 k-points, spin-polarised, light settings): 4.8 min on 4 vCPUs (Intel Xeon).", "Together these used 82 vCPU-minutes."]}}